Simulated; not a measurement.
{"formula": "Ti3MoCo2", "space_group": "P4/mmm", "property": "altermagnetism and spin splitting", "method": {"name": "r²SCAN", "program": "dft", "known_error": "Its classing of a given order agreed with a second analysis for all 137 antiferromagnets in our tests, so it is as sure as the calculated order and structure."}, "notes": ["The remaining notes are on the crystal's structure and ground state.", "r²SCAN puts the magnetic metals Cr, Fe and Co too low in energy beside many of their compounds, so one that has been made can seem unstable, most of all where that element is among its competing phases.", "r²SCAN can give a metal moments that are too large, or that the real one lacks, and can choose the wrong order."], "values": {"is_altermagnet": false, "largest_spin_moment_within_a_sphere_μB": 1.3}, "structure": {"cell": {"a": 3.062, "c": 9.047}, "sites": [["Ti", "1a", 0, 0, 0], ["Ti", "2g", 0, 0, 0.3275], ["Mo", "1d", 0.5, 0.5, 0.5], ["Co", "2h", 0.5, 0.5, 0.1575]], "relaxed_in": "r²SCAN", "starting_structure": "a calculated one from the Alexandria database"}, "ground_state": {"method": "r²SCAN", "program": "dft", "energy_above_hull_meV_per_atom": 37, "magnetic_order": "antiferromagnetic"}, "notes_on_the_results": {"notes": ["In the calculated order, spins are parallel out to 6.12 Å, and opposed in all of the Co–Co pairs at 6.20 Å and in none at 6.76 Å. The real crystal's pattern can be another.", "It isn't an altermagnet, since a translation takes one spin's atoms to the other's, which makes the two spins' bands the same at every k-point. None of the orders that were searched is one."]}}